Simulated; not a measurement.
{"formula": "Mg2GeO4", "space_group": "Pnma", "property": "surface energy and band edges", "of": {"face": "(0 1 0)", "termination": "half a plane of Mg, with O at 0.13 Å beneath it as cut"}, "method": {"name": "r²SCAN on a slab, with HSE06 for the band edges that are marked so", "program": "dft", "known_error": "In our tests on ten faces, ionisation energies were on average 0.4 eV off in HSE06 and 0.8 in r²SCAN, and up to 1.1 and 1.7 too low (MgO), and seven faces' affinities 0.3 and 0.4 eV off on average, and up to 0.9 and 1.2; the surface energy is untested."}, "notes": ["Those differ slightly, which adds to the error of any difference between the runs, and can by itself fail a check.", "The band edges are the crystal's own, and leave out the face's states in the gap.", "The cut leaves half of one plane on each side, and a face that ends in a whole plane can have very different values.", "The cut breaks 19.8 Mg–O (2.06 to 2.14 Å) bonds per nm², for the two new faces together.", "The slab is bare and stoichiometric. A learned potential (PET-OMat) chose its cut and starting positions, from which r²SCAN relaxed it, with its middle held. A reconstruction may have been missed.", "The remaining notes are on the crystal's structure and ground state.", "A real form can lie above another if it is made at high pressure or temperature. DFT can also misrank two forms, as r²SCAN puts rutile above anatase, and hcp Co above bcc.", "The gap in r²SCAN is typically 20 to 30% too narrow, by our tests."], "structure": {"cell": {"a": 10.292, "b": 6.023, "c": 4.913}, "sites": [["Mg", "4a", 0, 0, 0], ["Mg", "4c", 0.2243, 0.25, 0.4928], ["Ge", "4c", 0.4053, 0.25, 0.9356], ["O", "4c", 0.06, 0.25, 0.7292], ["O", "4c", 0.4082, 0.25, 0.2883], ["O", "8d", 0.1647, 0.521, 0.2661]], "relaxed_in": "r²SCAN", "starting_structure": "a calculated one from the Materials Project", "slab": {"atoms": 84, "thickness_A": 18.1, "surface_cell": {"a": 4.91, "b": 10.29, "gamma": 90.0}}}, "values": {"surface_energy_J_per_m2": 1.52, "ionisation_energy_eV": 7.26, "electron_affinity_eV": 2.91, "ionisation_energy_hse06_eV": 8.06, "electron_affinity_hse06_eV": 2.59, "gap_at_face_eV": 3.72, "filled_surface_states_above_valence_top_eV": 0.35, "empty_surface_states_below_conduction_bottom_eV": 0.29, "tensile_surface_stress_averaged_over_directions_N_per_m": 0.6, "outer_atoms_move_out_from_slab_middle_A": {"Mg": -0.22}}, "ground_state": {"method": "r²SCAN", "program": "dft", "energy_above_hull_meV_per_atom": 18, "magnetic_order": "none"}, "notes_on_the_results": {"notes": ["The remaining notes are on the crystal's structure and ground state.", "The crystal lies 18 meV per atom above another structure of this formula, a measured one (COD 9010486) in space group Fd-3m."]}, "run_times": {"this_property": ["The learned potential PET-OMat, first guess at the structure, which DFT may not use (28 atoms): 10 s on 4 vCPUs (Intel Xeon).", "The learned potential PET-OMat, screening and relaxations of candidate slabs, 4 runs: from 15 s (at most 128 atoms) to 8.2 min (at most 128 atoms, 12 faces) on 16 vCPUs, summing to 15 min.", "r²SCAN relaxation in a fixed cell (28 atoms, 12 k-points, cell with vacuum, 5 steps): 35 s on 4 vCPUs (Intel Xeon 6975P-C).", "r²SCAN relaxation in a fixed cell, 4 runs (cell with vacuum): from 24 s (56 atoms, 8 k-points, 5 steps) to 1.9 min (140 atoms, 4 k-points, 10 steps) on 16 vCPUs (AMD EPYC), summing to 3.9 min.", "r²SCAN single point, 5 runs (28 atoms): from 12 s (40 k-points) to 30 s (20 k-points, cell with vacuum) on 4 vCPUs, summing to 1.7 min.", "r²SCAN single point, 5 runs (cell with vacuum): from 17 s (56 atoms, 6 k-points) to 44 s (84 atoms, 10 k-points) on 16 vCPUs (AMD EPYC), summing to 2.5 min.", "r²SCAN single point with band energies, 2 runs (cell with vacuum): 58 s (56 atoms, 20 k-points, bands at 22 k-points) and 74 s (84 atoms, 10 k-points, bands at 18 k-points) on 16 vCPUs (AMD EPYC).", "r²SCAN single point with band energies, 2 runs (28 atoms, bands at 1 k-point): 12 s (16 k-points) and 13 s (30 k-points) on 4 vCPUs (AMD EPYC).", "HSE06 single point (28 atoms, 16 k-points): 16 s on 16 vCPUs (Intel Xeon).", "HSE06 single point, 2 runs (6 k-points, cell with vacuum): 78 s (28 atoms) and 9.6 min (56 atoms) on 16 vCPUs (AMD EPYC).", "Together these used 9.6 vCPU-hours.", "These runs were for 3 cuts of its faces together."]}}